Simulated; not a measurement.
{"material": "amorphous In₆₂Zn₂₉Ge₉ oxide", "family": "amorphous oxide semiconductors", "design": {"base": "In", "second": "Ge", "second_percent": 9, "third": "Zn", "third_percent": 29, "fourth": null, "fourth_percent": 0}, "nominal_atomic_percent": {"Ge": 3.75, "In": 25.83, "O": 58.33, "Zn": 12.08}, "method": "The learned potential PET-MAD-S 1.6 cooled 6 melts of about 101 atoms (starting temperature 2900 to 3300 K) at 64 to 72 K/ps, with its pressure corrected to DFT's, to 45% of their starting temperature, and then to 300 K in a few ps. r²SCAN+rVV10 then relaxed each glass's atoms and volume at 0 K. Springs kept the hot anions from pairing. So fast a quench leaves more disorder than a real glass has, and the composition may really crystallise or unmix. VASP then calculated the cells in r²SCAN+rVV10 at one k-point, without spin. A cell counts as relaxed if no force is over 0.15 eV/Å. A learned potential proposes how the ions follow a strain or a field, and directions in which it slides are pinned. That can leave one cell's modulus a fifth too high. The moduli are Voigt's averages, an upper bound. Neighbours are counted within 1.32 times the cation's usual distance to its three nearest anions, and their means are over the cations. The mean bond length averages each kind of bond's median. The formation energy is from the elements' crystals and molecules, whose runs had their own cutoff and k-meshes, with no correction. The electrons' responses are plain r²SCAN's. ε∞ is from our DFT code, by perturbation theory on a 3×3×3 mesh, with the cells as VASP had relaxed them. The ions' part of κ is VASP's, with Born charges from a finite field at one k-point. The spectrum is VASP's, of independent electrons on a 3×3×3 mesh, with the empty bands raised by HSE06's shift. Tauc's line is fitted where α is 30,000 to 200,000 per cm, and no gap is given where it ends well below the cells' lowest transitions. The index is at 633 nm, from our DFT code's ε∞, with that spectrum's dispersion.", "check_against_measurements": {"summary": "Against measurements on dense films and bulk glasses of oxides and oxynitrides, this method's mean error, and its root-mean-square error in a change, were: density 1% low and 5% (45 cases); Young's modulus 18% low and 21% (29 cases); index 1% high and 3% (34 cases); dielectric constant κ 3% low and 37% (76 cases); Tauc gap 13% low and 23% (31 cases, and 1 with no value). Over amorphous materials of all sorts, they were 1% high and 2% for 50 bond lengths, and 1% high and 13% for 53 coordination numbers. No formation energy or thermal conductivity was compared. Those cases had ε∞ from VASP's finite field at one k-point, so the index and κ with our DFT code's ε∞ haven't been compared with measurements.", "properties": {"density": {"bar": "met", "least_change_taken_as_resolved": "12%"}, "Young's modulus": {"bar": "missed, with an error in a change of 21% (23% among films), against a bar of 11% and 64% for predicting no change", "least_change_taken_as_resolved": "26%"}, "refractive index": {"bar": "missed, with an error in a change of 4.1% among films, against a bar of 3.5% and 19% for predicting no change", "least_change_taken_as_resolved": "7%"}, "dielectric constant κ": {"bar": "missed, with an error in a change of 37% (45% among films), against a bar of 15% and 90% for predicting no change", "least_change_taken_as_resolved": "57%"}, "mean bond length": {"bar": "missed, with an error in a change of 2.7% among films, against a bar of 2% and 22% for predicting no change", "least_change_taken_as_resolved": "4%"}, "mean coordination number": {"bar": "missed, with an error in a change of 13% (15% among films), against a bar of 10% and 69% for predicting no change", "least_change_taken_as_resolved": "17%"}}}, "density_g_per_cm3": {"mean": 6.385, "standard_error": 0.052, "cells": 6}, "youngs_modulus_gpa": {"mean": 103.863, "standard_error": 4.489, "cells": 6}, "refractive_index": {"mean": 2.158, "standard_error": 0.017, "cells": 4}, "static_dielectric_constant": {"mean": 14.401, "standard_error": 0.24, "cells": 4}, "mean_coordination": {"mean": 5.143, "standard_error": 0.034, "cells": 6}, "mean_bond_length_angstrom": {"mean": 2.091, "standard_error": 0.005, "cells": 6}, "formation_energy_ev_per_atom": {"mean": -1.723, "standard_error": 0.007, "cells": 6}, "reuss_lower_bound_on_youngs_modulus_gpa": 94.904, "neighbours": {"Ge": {"O": {"number": 4.609, "median_distance_angstrom": 1.802}}, "In": {"O": {"number": 5.622, "median_distance_angstrom": 2.159}}, "O": {"Ge": {"number": 0.3, "median_distance_angstrom": 1.802}, "In": {"number": 2.484, "median_distance_angstrom": 2.159}, "Zn": {"number": 0.887, "median_distance_angstrom": 1.997}}, "Zn": {"O": {"number": 4.288, "median_distance_angstrom": 1.997}}}, "notes_on_the_results": {"remarks": ["HSE06's highest filled and lowest empty levels at Γ, which may be a defect's, lie 2.31, 2.34, 2.04, 2.29 eV apart in the cells. It puts the six levels on each side of the gap 1.15 eV further apart, on average, than r²SCAN does.", "No Tauc gap is given, since the fitted line ends below the cells' lowest transitions.", "The cells' own indices are 2.152, 2.159, 2.201, 2.118, and those cells' mean density is 6.380 g/cm³."]}, "run_times": ["r²SCAN response to a field in our DFT code, 4 runs (98 to 101 atoms): 28 to 34 s each on one H100."]}